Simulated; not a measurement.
{"formula": "Ti2C", "space_group": "Fd-3m", "property": "plasma frequency and Fermi velocity", "method": {"name": "r²SCAN", "program": "The DFT code and BoltzTraP2 26.3.1", "known_error": "In our tests on 28 metals, its plasma frequencies missed the measured ones by 13% in the median and were mostly too high, most of all in the magnets Fe and FeSn, at 1.7 and 2.6 times the measured."}, "notes": ["BoltzTraP2 interpolated the bands from 752 irreducible k-points. The sums over the Fermi surface are at 300 K, without spin–orbit coupling. The plasma frequency is Drude's, unscreened. All electrons are taken to have one mean free path λ, which isn't calculated. Correlations that make electrons heavier are left out."], "caution": "Some of these results are doubtful; see the notes after them.", "structure": {"origin_choice": 2, "cell": {"a": 8.621}, "sites": [["Ti", "32e", 0.2437, 0.2437, 0.2437], ["C", "16c", 0, 0, 0]], "relaxed_in": "r²SCAN", "starting_structure": "a calculated one from the Materials Project"}, "values": {"plasma_frequency_eV": 2.59, "rms_fermi_velocity_1e5_m_per_s": 3.0, "resistivity_times_mean_free_path_1e-16_ohm_m2": 25.3}, "ground_state": {"method": "r²SCAN", "program": "dft", "energy_above_hull_meV_per_atom": 5, "magnetic_order": "none"}, "notes_on_the_results": {"notes": ["These figures aren't quite converged: between the two densest k-meshes that were used, the plasma frequency differs by 3%.", "A check of the slopes at some points suggests that the interpolation makes the plasma frequency about 5% too low."]}, "run_times": {"this_property": ["r²SCAN single point with band energies, 2 runs (12 atoms, 7×7×7 k-mesh): 5 s (bands at 29 k-points) and 7 s (bands at 56 k-points) on 4 vCPUs (AMD EPYC).", "r²SCAN single point with band energies, 7 runs (12 atoms, 7×7×7 k-mesh): from 3 s (bands at 120 k-points) to 19 s (bands at 320 k-points) on 16 vCPUs, summing to 81 s.", "BoltzTraP2, band interpolation and Boltzmann transport, 5 runs (12 atoms, 8 bands): from 5 s (120 irreducible k-points) to 18 s (752 irreducible k-points) on 4 vCPUs (AMD EPYC), summing to 43 s.", "Together these used 25 vCPU-minutes."]}}